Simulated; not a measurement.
{"formula": "Mn4Ni2GeSi", "space_group": "P-4m2", "property": "Bader charges", "method": {"name": "r²SCAN, with Bader's analysis of the density", "program": "our DFT code", "known_error": "In our tests on over 100 crystals, our DFT code's and VASP's mean charges of an element differed by 0.01 e in the median, and by about 0.3 e at most, in perchlorates, where our DFT code's match a calculation with all the electrons."}, "notes": ["Sites are numbered by element in the order of the structure's list, and are given only where an element's atoms differ by 0.05 e or more.", "A Bader charge is not an oxidation state: in a salt it's usually smaller, and in an alloy it also counts how the atoms share the space.", "Our own script averages the atoms' charges, and gives any maximum of the density on a bond between two like atoms of a non-metal or metalloid to those atoms.", "Electrons between the atoms, as in an electride, count as an atom's unless the density has a maximum there.", "The remaining notes are on the crystal's structure and ground state.", "r²SCAN can give a metal moments that are too large, or that the real one lacks, and can choose the wrong order.", "r²SCAN's large moments on Mn made several metals' volumes over 5% too large in our tests."], "caution": "The crystal's structure or ground state is in some doubt; see the notes after the results.", "values": {"mean_charges_e": {"Mn": 0.45, "Ni": -0.41, "Ge": -0.57, "Si": -0.42}, "charges_of_unlike_sites_e": {"Mn1": 0.5, "Mn2": 0.5, "Mn3": 0.4}, "mean_basin_volumes_Å3": {"Mn": 11.1, "Ni": 12.4, "Ge": 16.1, "Si": 14.5}}, "structure": {"cell": {"a": 3.844, "c": 6.762}, "sites": [["Mn", "1a", 0, 0, 0], ["Mn", "1c", 0.5, 0.5, 0.5], ["Mn", "2g", 0, 0.5, 0.2556], ["Ni", "2g", 0, 0.5, 0.7382], ["Ge", "1b", 0.5, 0.5, 0], ["Si", "1d", 0, 0, 0.5]], "relaxed_in": "r²SCAN", "starting_structure": "a calculated one from the Open Quantum Materials Database"}, "ground_state": {"method": "r²SCAN", "program": "our DFT code", "energy_above_hull_meV_per_atom": 104, "magnetic_order": "ferrimagnetic"}, "notes_on_the_results": {"notes": ["The remaining notes are on the crystal's structure and ground state.", "The crystal's relaxation moved far from the starting structure."]}, "run_times": {"this_property": ["Our DFT code, r²SCAN single point with Bader charges (8 atoms, 810 k-points, spin-polarised): 2.7 min on 4 vCPUs (Intel Xeon)."]}}